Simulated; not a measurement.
{"series": "Knocking atoms off bare Cu(111), then modified (added F: 4 in the cell, or 6.1 per nm²), along the normal", "what_changes": "the kicked atoms", "about": "These values are gathered from the members' own records, and the series may have further members that aren't given here. A pair of members is compared in the methods that have both. The methods disagree on it if two put it in opposite orders, each by more than any stated margin, and it's otherwise too close to tell if one is within that margin. Signs are counted likewise. A percentage is null where the mean size is within the margin. Agreement between methods doesn't show that they're right.", "quantities": [{"quantity": "the least kick that takes it off, in eV", "methods_and_checks": ["Molecular dynamics in r²SCAN in VASP, on few k-points, with each threshold found to within 3%. Where surfaces are compared, each has one site, chosen for its few bonds to the host, and beside a foreign atom if any is. It needn't be the easiest site. A group's atoms all get the same velocity, and the threshold for a recoil of just one of them could be quite different. A sample was searched again in other functionals. Three thresholds in r²SCAN were checked against electron-beam damage. A threshold's largest part is the energy to free an atom, which was checked by 24 elements' cohesive energies, without zero-point or spin–orbit terms. In r²SCAN those are a mean of 0.36 eV (6%) off, and the differences between elements 0.51 eV (25%), of which 94% have the right sign. The three thresholds meet the marks that were set beforehand, but those differences miss theirs, of 20%, so a comparison between elemental solids is rough."], "members": [{"member": "Cu from atom 48, with 10 bonds to Cu and F", "note": "It probably has to squeeze past another atom. Its own record lists doubts.", "r²SCAN": 5.59}, {"member": "CuF from atom 48, with 11 bonds to Cu", "note": "Its own record lists doubts.", "r²SCAN": 5.29}, {"member": "F from atom 60, with 3 bonds to Cu", "r²SCAN": 4.17}]}, {"quantity": "the frozen removal energy, in eV", "methods_and_checks": ["In VASP, on few k-points. The energy to take the kicked atoms far away with every atom frozen, theirs and the slab's, as single points on the r²SCAN structure. The slab and the free atoms are each neutral, and each the lowest that a few starting spins led to. The other methods start from r²SCAN's electronic states, and only rVV10 has long-range dispersion. Nothing relaxes, so it's more than a desorption energy. It can't be measured."], "members": [{"member": "Cu from atom 48, with 10 bonds to Cu and F", "note": "Its own record lists doubts.", "r²SCAN": 4.51, "r²SCAN+rVV10": 4.79, "PBEsol": 4.75, "RPBE": 3.2}, {"member": "CuF from atom 48, with 11 bonds to Cu", "note": "Its own record lists doubts.", "r²SCAN": 4.98, "r²SCAN+rVV10": 5.32, "PBEsol": 5.06, "RPBE": 3.31}, {"member": "F from atom 60, with 3 bonds to Cu", "r²SCAN": 4.02, "r²SCAN+rVV10": 4.11, "PBEsol": 4.28, "RPBE": 3.57}], "agreement": {"margin": 0.1, "all methods": {"on_each_member's_sign": {"agree": 3, "disagree": 0}, "on_each_pair's_order": {"agree": 1, "disagree": 2}}, "r²SCAN+rVV10 against r²SCAN": {"on_each_member's_sign": {"agree": 3, "disagree": 0}, "on_each_pair's_order": {"agree": 3, "disagree": 0}, "mean_difference": 0.237, "mean_absolute_difference_as_percent_of_the_mean_size": 5.3, "mean_absolute_difference_in_changes_between_members_as_percent_of_their_mean_size": 26.0}, "PBEsol against r²SCAN": {"on_each_member's_sign": {"agree": 3, "disagree": 0}, "on_each_pair's_order": {"agree": 3, "disagree": 0}, "mean_difference": 0.193, "mean_absolute_difference_as_percent_of_the_mean_size": 4.3, "mean_absolute_difference_in_changes_between_members_as_percent_of_their_mean_size": 18.8}, "RPBE against r²SCAN": {"on_each_member's_sign": {"agree": 3, "disagree": 0}, "on_each_pair's_order": {"agree": 1, "disagree": 2}, "mean_difference": -1.14, "mean_absolute_difference_as_percent_of_the_mean_size": 25.4, "mean_absolute_difference_in_changes_between_members_as_percent_of_their_mean_size": 127.1}}}]}